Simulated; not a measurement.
{"material": "amorphous Hf₅₅La₃₆Ta₉ oxide", "nominal_atomic_percent": {"Hf": 19.2, "La": 12.57, "O": 65.1, "Ta": 3.14}, "how_its_cells_were_made": "The learned potential PET-MAD-S 1.6 cooled 6 melts of about 102 atoms (starting temperature 4100 to 4500 K) at 91 to 99 K/ps, with its pressure corrected to DFT's, to 45% of their starting temperature, and then to 300 K in a few ps. VASP, in r²SCAN+rVV10 without spin, then relaxed each glass's atoms and volume at 0 K. Springs kept the hot anions from pairing. So fast a quench leaves more disorder than a real glass has, and the composition may really crystallise or unmix.", "cell": "Number 4 of 6. One cell's values scatter about the glass's.", "atoms_in_the_cell": {"Hf": 20, "La": 13, "O": 67, "Ta": 3}, "structure": {"method": "A learned potential's quench, last relaxed in r²SCAN+rVV10 by our DFT code.", "cubic_cell_side_angstrom": 11.267, "positions_angstrom": {"Hf": [[6.36, 3.49, 6.78], [6.21, 1.96, 10.44], [6.89, 0.62, 5.18], [2.74, 4.83, 7.23], [10.94, 8.12, 8.29], [5.55, 6.74, 7.46], [9.68, 2.44, 5.56], [1.12, 5.13, 10.39], [6.31, 8.77, 4.36], [0.89, 11.25, 10.62], [6.99, 10.9, 1.51], [3.66, 10.84, 0.93], [1.51, 6.81, 2.22], [7.33, 7.87, 10.6], [6.04, 10.02, 7.79], [9.47, 10.0, 5.79], [6.21, 2.86, 2.61], [0.28, 3.0, 8.04], [9.19, 2.07, 0.69], [0.91, 11.02, 6.95]], "La": [[5.07, 5.08, 10.42], [8.51, 5.85, 2.52], [8.61, 4.76, 9.21], [0.24, 6.07, 5.09], [0.78, 0.01, 2.99], [3.12, 3.02, 1.09], [10.36, 8.34, 0.53], [3.51, 1.62, 4.67], [3.59, 1.46, 8.37], [8.83, 10.79, 9.36], [4.64, 5.52, 4.14], [2.72, 8.29, 9.63], [3.05, 8.72, 5.54]], "O": [[5.76, 0.51, 8.93], [0.1, 10.41, 5.16], [6.4, 3.39, 8.73], [2.76, 11.19, 6.27], [10.67, 6.97, 2.47], [10.3, 8.07, 6.27], [6.85, 9.48, 9.51], [2.62, 6.25, 5.81], [7.14, 8.14, 7.19], [1.58, 2.35, 3.2], [8.27, 8.53, 4.97], [4.42, 8.84, 3.51], [4.86, 4.8, 6.5], [7.71, 0.61, 11.09], [4.54, 8.62, 7.89], [1.26, 5.07, 3.14], [5.53, 7.26, 0.19], [4.27, 3.4, 3.15], [10.45, 3.73, 4.27], [5.62, 10.23, 5.71], [4.28, 2.61, 10.18], [7.13, 10.44, 3.5], [1.6, 7.94, 3.83], [7.29, 5.47, 6.86], [0.26, 10.27, 1.06], [9.52, 3.15, 7.44], [5.67, 1.3, 3.78], [10.33, 10.23, 7.62], [0.98, 6.88, 0.25], [6.74, 4.5, 3.5], [5.41, 9.72, 1.19], [1.47, 9.02, 7.45], [7.78, 1.59, 2.11], [8.09, 9.34, 0.77], [7.81, 10.84, 6.97], [0.73, 4.48, 6.77], [9.07, 5.99, 4.89], [0.98, 6.68, 8.91], [5.44, 1.72, 6.41], [0.86, 3.85, 0.8], [9.59, 3.9, 1.65], [9.3, 8.4, 9.59], [7.64, 2.61, 5.47], [8.54, 6.49, 0.16], [0.09, 1.62, 6.37], [9.05, 0.57, 4.91], [8.0, 3.07, 10.68], [2.96, 10.58, 10.2], [5.8, 3.52, 0.77], [6.34, 7.32, 2.85], [2.97, 2.94, 6.62], [3.07, 8.74, 0.98], [1.13, 1.0, 8.68], [6.66, 6.47, 9.23], [9.66, 6.41, 7.83], [10.35, 0.97, 10.6], [2.98, 5.1, 11.15], [0.44, 9.39, 9.86], [10.79, 4.05, 9.65], [5.26, 0.91, 0.85], [5.29, 7.36, 5.52], [3.61, 6.41, 2.23], [3.9, 6.08, 8.53], [2.09, 1.0, 0.6], [2.0, 3.85, 8.95], [10.63, 1.66, 2.13], [3.09, 11.2, 2.82]], "Ta": [[0.11, 3.43, 2.55], [4.67, 7.96, 1.8], [8.53, 6.96, 6.38]]}}, "density": {"method": "The volume that VASP's r²SCAN+rVV10 gave after the learned potential's quench.", "known_error": "It was 4% from the measured density (root mean square) in 45 oxide glasses and dense films.", "g_per_cm3": 8.12}, "thermal_conductivity": {"method": "Calculated by the harmonic theory of Allen and Feldman, in r²SCAN+rVV10 without spin, by our plane-wave PAW DFT code. That relaxed the cell's atoms again at its volume, to 0.003 eV/Å, and found its force constants by perturbation theory, at 500 eV and Γ. They were interpolated to 4×4×4 wavevectors, with the long-ranged forces of the Born charges. A mode's diffusivity sums its couplings to the others by the heat flux, and we gave that sum's delta function a Gaussian's standard deviation of 0.98 meV, which is four spacings of the lower half of the modes. The modes have Bose–Einstein statistics, and the structure is frozen at every temperature. Anharmonicity, the long free paths of sound waves, any electrons' heat and a film's interfaces are left out.", "known_error": "It usually reads low, and it failed its check on films. For about 55 bulk oxide glasses at room temperature, it gave a median 0.8 of the measured value, and 0.65 to 1.1 for eight in ten. About a quarter of those were measured as diffusivities, which we multiplied by our own heat capacities. For 19 oxide and nitride films the median was 0.8 too, but that range was 0.5 to 1.6, and it predicted the changes between one laboratory's films no better than assuming none. In–Zn and In–Ga–Zn oxides read 0.45 to 0.75, and no oxide of Hf or Zr could be checked. Other temperatures are nearly unchecked, and the cold values can be much lower still, as Si₃N₄'s was at 100 K.", "at_300_k_w_per_m_k": 0.754, "along_x_y_and_z_at_300_k_w_per_m_k": [0.783, 0.726, 0.754], "by_temperature_w_per_m_k": {"100 K": 0.395, "150 K": 0.533, "200 K": 0.634, "250 K": 0.705, "300 K": 0.754, "400 K": 0.815, "500 K": 0.847, "600 K": 0.867}}, "dielectric_response": {"method": "Perturbation theory in r²SCAN+rVV10 by our DFT code, on a shifted 2×2×2 mesh, with the ions' part from the harmonic modes at Γ. One soft mode can dominate that part in a cell.", "known_error": "These weren't themselves checked against measurements. In 356 oxide cells both constants were a median 2% above those of a method in VASP, whose static constant erred by about 25% against measured oxides. That one was 1.6 to 1.8 times too high for five of nine films with much La or Zr, and only 0.4 to 0.6 of the four highest measured constants, those of Nb₂O₅, SrTa₂O₆, LaLuO₃ and a bismuth borate.", "electronic_dielectric_constant": 4.31, "static_dielectric_constant": 21.6, "mean_born_charges_e": {"Hf": 4.88, "La": 4.27, "O": -2.55, "Ta": 5.89}}, "run_times": ["r²SCAN+rVV10 relaxation, perturbation theory with a field and Allen–Feldman sums in our DFT code (103 atoms): 997 s on 16 vCPUs (AMD EPYC)."]}